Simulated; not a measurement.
{"formula": "ZnAlCrO4", "space_group": "Imma", "property": "Raman spectrum", "method": {"name": "harmonic modes at Γ, from force constants by displacements in r²SCAN+U, and Raman tensors by perturbation theory in PBEsol, with Placzek's formula for a powder's areas at 532 nm and 300 K, off resonance", "program": "The DFT code, with our own scripts for the modes, their symmetries and their areas", "known_error": "In our tests on 11 magnets with a gap, ten of them with a U, half of 62 measured Raman lines were met within 1.2%, and nine in ten within 3.8%."}, "notes": ["Strongest means of largest area. Widths aren't calculated, and a narrow line may stand taller.", "At third order the DFT code takes a magnet only in a GGA without a U, whose gap is usually far too narrow, and the response may then be several times too large. So the lines' areas, the permittivity and any longitudinal frequency are unsettled, and nothing that rests on them counts as a value.", "Only a few kinds of bond are examined in naming a mode's motion, so it may also stretch others.", "Scattering by magnons is left out.", "The remaining notes are on the crystal's structure and ground state.", "In our tests on oxides, the gap in r²SCAN with a U missed measured ones by 0.5 eV on average, and was about as often too wide as too narrow.", "r²SCAN+U can choose the wrong magnetic order, or give one to a crystal that really has none."], "caution": "Some of these results are doubtful; see the notes after them.", "values": {"lines_allowed_by_symmetry": 15, "strongest_line_cm-1": null, "strongest_line_percent_of_area": null, "strongest_line_efficiency_1e-9_per_cm_per_sr": null, "total_efficiency_1e-9_per_cm_per_sr": null, "lines": [{"frequency_cm-1": 182, "symmetry": "B3g", "area_percent_of_strongest": null, "kinetic_energy_and_motion": "Zn 94%"}, {"frequency_cm-1": 185, "symmetry": "B2g", "area_percent_of_strongest": null, "kinetic_energy_and_motion": "Zn 95%"}, {"frequency_cm-1": 189, "symmetry": "Ag", "area_percent_of_strongest": null, "kinetic_energy_and_motion": "Zn 95%"}, {"frequency_cm-1": 360, "symmetry": "B1g", "area_percent_of_strongest": null, "kinetic_energy_and_motion": "O 100%; stretches Al–O"}, {"frequency_cm-1": 388, "symmetry": "B2g", "area_percent_of_strongest": null, "kinetic_energy_and_motion": "O 99%; stretches Al–O"}, {"frequency_cm-1": 411, "symmetry": "B3g", "area_percent_of_strongest": null, "kinetic_energy_and_motion": "O 98%"}, {"frequency_cm-1": 439, "symmetry": "Ag", "area_percent_of_strongest": null, "kinetic_energy_and_motion": "O 99%"}, {"frequency_cm-1": 473, "symmetry": "B1g", "area_percent_of_strongest": null, "kinetic_energy_and_motion": "O 100%"}, {"frequency_cm-1": 492, "symmetry": "B3g", "area_percent_of_strongest": null, "kinetic_energy_and_motion": "O 96%; stretches Zn–O"}, {"frequency_cm-1": 516, "symmetry": "Ag", "area_percent_of_strongest": null, "kinetic_energy_and_motion": "O 96%; stretches Zn–O"}, {"frequency_cm-1": 527, "symmetry": "B2g", "area_percent_of_strongest": null, "kinetic_energy_and_motion": "O 97%"}, {"frequency_cm-1": 625, "symmetry": "B2g", "area_percent_of_strongest": null, "kinetic_energy_and_motion": "O 99%; stretches Al–O and Zn–O"}, {"frequency_cm-1": 632, "symmetry": "Ag", "area_percent_of_strongest": null, "kinetic_energy_and_motion": "O 99%"}, {"frequency_cm-1": 637, "symmetry": "B3g", "area_percent_of_strongest": null, "kinetic_energy_and_motion": "O 99%"}, {"frequency_cm-1": 728, "symmetry": "Ag", "area_percent_of_strongest": null, "kinetic_energy_and_motion": "O 100%; stretches Zn–O"}], "optical_modes_by_where_symmetry_allows_them": {"Raman": "5Ag + 2B1g + 4B2g + 4B3g", "infrared": "8B1u + 6B2u + 6B3u", "neither Raman nor infrared": "4Au"}, "mean_electronic_permittivity_in_PBEsol": null}, "structure": {"cell": {"a": 5.763, "b": 5.816, "c": 8.246}, "sites": [["Zn", "4e", 0, 0.25, 0.6264], ["Al", "4c", 0.25, 0.25, 0.25], ["Cr", "4a", 0, 0, 0], ["O", "8h", 0, 0.0308, 0.241], ["O", "8i", 0.2325, 0.25, 0.0198]], "relaxed_in": "r²SCAN+U (U = 1 eV on Cr)", "starting_structure": "a calculated one, made by putting other elements into a structure from the Materials Project or the Crystallography Open Database and relaxing it with the learned potential PET-OMat"}, "ground_state": {"method": "r²SCAN+U", "program": "dft", "energy_above_hull_meV_per_atom": 2, "magnetic_order": "antiferromagnetic"}, "notes_on_the_results": {"notes": ["By the unsettled areas, the line of largest area, at 632 cm⁻¹ and of symmetry Ag, has an efficiency of 80.5 × 10⁻⁹ per cm and steradian, and 46% of the area of all the lines. Together, they have 175 × 10⁻⁹ per cm and steradian.", "In the vibration at 632 cm⁻¹, with the largest move of an atom taken as 0.1 Å, the first-order changes of length include +0.03 to +0.06 Å for Al–O (1.90 to 1.93 Å long, and changing most at 1.93), −0.07 to +0.06 Å for Zn–O (1.96 to 1.97 Å long) and −0.06 to −0.04 Å for Cr–O (1.98 to 2.00 Å long).", "For the three strongest lines by the unsettled areas, the sites with at least 15% of the kinetic energy are: O1 (53%) and O2 (47%) in the Ag line at 632 cm⁻¹; Zn (95%) in the Ag line at 189 cm⁻¹; O1 (89%) in the B3g line at 411 cm⁻¹. An element's sites are numbered in the structure's order.", "With a least direct gap of only 2.00 eV in PBEsol, the Raman strengths are rough, and in our test a gap of 1.2 eV gave ZnO the wrong strongest line. They grow fast as a gap narrows, so any error in the gap shows in them, and a laser of 2.33 eV that is near the real gap, or above it, gives other strengths, by resonance.", "A separate calculation of its harmonic spectrum, by frozen waves, found no imaginary mode at its own wavevectors."]}, "run_times": {"this_property": ["r²SCAN+U finite-difference Γ-point phonons with their ground state (28 atoms, 36 k-points, spin-polarised): 3.2 min on 16 vCPUs (Intel Xeon).", "PBEsol single point (28 atoms, 36 k-points, spin-polarised): 17 s on 4 vCPUs (Intel Xeon).", "PBEsol single point (28 atoms, 150 k-points, spin-polarised): 12 s on 16 vCPUs (Intel Xeon).", "PBEsol DFPT Raman tensors and χ⁽²⁾ with their ground state (28 atoms, 48 k-points, 144-point k-mesh for the field's response in a reduced basis, spin-polarised): 34 min on 16 vCPUs (Intel Xeon).", "PBEsol single point with band energies, 3 runs (28 atoms, 150 k-points, spin-polarised): from 16 s (bands at 72 k-points) to 24 s (bands at 26 k-points) on 16 vCPUs, summing to 61 s.", "Together these used 10 vCPU-hours."]}}